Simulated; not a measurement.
{"conductor": "Ru (hcp)", "boundary": "(30-34)[1-210] symmetric tilt boundary", "disorientation_deg": 72, "series": ["The resistance of grain boundaries in Ru (hcp): symmetric tilt about [1-210]", "The resistance of grain boundaries in Ru (hcp): twins by 180° about the boundary's normal", "The resistance of the (30-34)[1-210] symmetric tilt boundary in hcp conductors"], "method": "Landauer transmission at zero bias between two semi-infinite perfect crystals, from plane-wave PAW DFT in our DFT code, in r²SCAN, PBEsol and LAK (the meta-GGA of Lebeda, Aschebrock and Kümmel), all on one structure. The junction's potential comes from a slab of 160 atoms, with about 15 Å or more of each crystal, k-points that span 38 Å or more, a Gaussian smearing of 0.1 eV and no search for lower electronic states. The program then solved that slab again with Fermi–Dirac occupations at 300 K, on k-points that it chose for an error of 1% in the resistance (95 inequivalent ones in r²SCAN, where the table of runs counts the first run's). Each crystal's potential comes from a bulk run of its own. The plane waves fade out smoothly around 450 eV in r²SCAN, 360 eV in PBEsol and 570 eV in LAK. The conductance per area, G, is averaged over the electrons' energies at 300 K, with the atoms at rest, and is summed over 264 inequivalent k-points in r²SCAN, which the program refined. With G₁ and G₂ the perfect crystals' ballistic conductances, the specific resistance is 1/G − (1/G₁ + 1/G₂)/2, a formula that takes the arriving electrons' directions to be randomised. 1 fΩ m² is 10⁻¹⁵ Ω m².", "structure_found_by": "The clean boundary is flat, ordered and at 0 K. 891 trials on interatomic potentials, ranked by the learned potential PET-MAD, proposed its forms. r²SCAN relaxed the best in a periodic bicrystal, whose boundaries are about 13 Å apart, and this is the lowest that ended soundly, or the simplest that ties with it. It was then set between two perfect crystals at r²SCAN's lattice, which were held at the offset of that bicrystal's grains, and r²SCAN relaxed the 20 Å between them again, in a slab with about 7 Å or more of each.", "tests": "On 15 ordered grain boundaries in 11 conductors, 25 Å of each crystal in the slab changed the resistance by at most 0.5%. Relaxing a region about 10 Å thicker around each of those boundaries changed its resistance by at most 2%. As a second code, SIESTA with TBtrans repeated 200 of our smaller ordered boundaries in PBEsol, on the same structures and by the same formula. Of those, 95 had a guest, and 183 were drawn at random. It gave no result on 2 more. Our DFT code's whole resistance differed from SIESTA's by a median 1.3%, and by at most 20%.", "lab_check": "This method missed its lab check. As a share of what measured polycrystals show for each boundary crossed, which is itself uncertain by up to twofold, the median resistance of clean coincidence boundaries was about 90% in Al, 20% in Cu and 20% in Ni. Against less certain measurements it was about 50% in Au and 80% in Mo. Aluminium's coherent twin resisted 9 times as much as in its one measurement, in each of two programs. Earlier studies by this method missed too, as real boundaries in bulk metals resisted more than the calculated ones.", "doubts": ["Some of these results are doubtful; see the notes after them."], "results": {"r²SCAN": {"specific_resistance_fOhm_m2": 0.442, "conductance_per_fOhm_m2": 0.9645, "perfect_crystal's_ballistic_conductance_per_fOhm_m2": 1.68, "percent_of_channels_reflected": 42.6, "program's_estimate_of_the_k_sum's_error_in_the_conductance_percent": 0.8}, "PBEsol": {"specific_resistance_fOhm_m2": 0.44, "conductance_per_fOhm_m2": 0.9631, "perfect_crystal's_ballistic_conductance_per_fOhm_m2": 1.67, "percent_of_channels_reflected": 42.4, "program's_estimate_of_the_k_sum's_error_in_the_conductance_percent": 0.8}, "LAK": {"specific_resistance_fOhm_m2": 0.448, "conductance_per_fOhm_m2": 0.9597, "perfect_crystal's_ballistic_conductance_per_fOhm_m2": 1.68, "percent_of_channels_reflected": 43.0, "program's_estimate_of_the_k_sum's_error_in_the_conductance_percent": 0.7}}, "range_across_methods_as_percent_of_their_mean": 1.8, "resistivity_that_one_such_boundary_across_a_line_every_10_nm_would_add_uOhm_cm": {"r²SCAN": 4.42, "PBEsol": 4.4, "LAK": 4.48}, "copper_calculated_likewise": {"boundary": "Σ5 (210)[001] symmetric tilt boundary", "specific_resistance_fOhm_m2": {"r²SCAN": 0.142, "PBEsol": 0.14, "LAK": 0.146}, "this_boundary's_over_that": {"r²SCAN": 3.1, "PBEsol": 3.1, "LAK": 3.1}}, "the_boundary": {"about": "In r²SCAN, for the clean boundary in the periodic bicrystal. A bond joins atoms within 3.24 Å. An atom is disturbed if its neighbours lie, as a root mean square, over a tenth of the shortest bond from their places in either grain.", "lattice_constants_A": [2.704, 2.704, 4.262], "energy_J_m2": 1.779, "excess_volume_A3_per_A2": 0.25, "repeat's_area_A2": 42.9, "the_boundary's_plane_is": "a mirror", "disturbed_atoms_per_nm2": 23.3, "net_bonds_missing_per_nm2": 14.0, "shortest_distances_A": {"bicrystal": {"Ru–Ru": 2.28}, "bulk": {"Ru–Ru": 2.64}}}, "its_electrons": {"method": "r²SCAN", "percent_reflected_at_0.15_eV_below_the_Fermi_level_at_it_and_0.15_eV_above": [43, 43, 42], "least_and_most_Bader_charge_e": {"between_the_crystals": {"Ru": [-0.03, 0.02]}, "in_the_lower_crystal": {"Ru": 0.0}}}, "structure": {"repeat_in_the_plane_A": [[2.7041, 0.0, 0.0], [0.0, 15.851, 0.0]], "lower_crystal": {"fills_the_heights_below_A": 3.273, "vectors_A": [[-2.7041, 0.0, 0.0], [0.0, -15.851, 0.0], [1.3521, -4.8223, 0.6297]], "atoms_A": [["Ru", 0.0, 7.862, 4.848], ["Ru", 1.352, 6.605, 6.737]]}, "atoms_between_A": [["Ru", 0.0, 14.873, 3.569], ["Ru", 0.0, 1.665, 3.586], ["Ru", 1.352, 10.032, 4.224], ["Ru", 1.352, 12.674, 4.216], ["Ru", 0.0, 5.24, 4.857], ["Ru", 0.0, 7.864, 4.857], ["Ru", 1.352, 0.406, 5.46], ["Ru", 1.352, 3.057, 5.475], ["Ru", 0.0, 11.401, 6.108], ["Ru", 0.0, 14.065, 6.072], ["Ru", 1.352, 6.623, 6.766], ["Ru", 1.352, 9.226, 6.765], ["Ru", 0.0, 1.803, 7.338], ["Ru", 0.0, 4.467, 7.378], ["Ru", 1.352, 12.779, 7.965], ["Ru", 1.352, 15.441, 7.946], ["Ru", 0.0, 10.611, 8.645], ["Ru", 0.0, 7.994, 8.686], ["Ru", 1.352, 3.194, 9.241], ["Ru", 1.352, 5.853, 9.315], ["Ru", 0.0, 14.203, 9.789], ["Ru", 0.0, 0.974, 9.815], ["Ru", 1.352, 12.019, 10.484], ["Ru", 1.352, 9.326, 10.613], ["Ru", 0.0, 4.604, 11.141], ["Ru", 0.0, 7.197, 11.458], ["Ru", 1.352, 2.369, 11.646], ["Ru", 1.352, 15.541, 11.704], ["Ru", 0.0, 10.729, 12.281], ["Ru", 0.0, 13.388, 12.337], ["Ru", 1.352, 5.934, 13.474], ["Ru", 1.352, 8.582, 13.474], ["Ru", 0.0, 3.681, 13.474], ["Ru", 0.0, 1.093, 13.474], ["Ru", 0.0, 13.388, 14.611], ["Ru", 0.0, 10.729, 14.666], ["Ru", 1.352, 15.541, 15.244], ["Ru", 1.352, 2.369, 15.302], ["Ru", 0.0, 7.197, 15.489], ["Ru", 0.0, 4.604, 15.807], ["Ru", 1.352, 9.326, 16.334], ["Ru", 1.352, 12.019, 16.463], ["Ru", 0.0, 0.974, 17.132], ["Ru", 0.0, 14.203, 17.158], ["Ru", 1.352, 5.853, 17.632], ["Ru", 1.352, 3.194, 17.706], ["Ru", 0.0, 7.994, 18.261], ["Ru", 0.0, 10.611, 18.303], ["Ru", 1.352, 15.441, 19.001], ["Ru", 1.352, 12.779, 18.982], ["Ru", 0.0, 4.467, 19.569], ["Ru", 0.0, 1.803, 19.609], ["Ru", 1.352, 9.226, 20.182], ["Ru", 1.352, 6.623, 20.182], ["Ru", 0.0, 14.065, 20.875], ["Ru", 0.0, 11.401, 20.839], ["Ru", 1.352, 3.057, 21.472], ["Ru", 1.352, 0.406, 21.488], ["Ru", 0.0, 7.864, 22.091], ["Ru", 0.0, 5.24, 22.09], ["Ru", 1.352, 12.674, 22.732], ["Ru", 1.352, 10.032, 22.724], ["Ru", 0.0, 1.665, 23.362], ["Ru", 0.0, 14.873, 23.379]], "upper_crystal": {"fills_the_heights_above_A": 23.674, "vectors_A": [[2.7041, 0.0, 0.0], [0.0, 15.851, 0.0], [-1.3521, 4.8223, 0.6297]], "atoms_A": [["Ru", 2.704, 7.988, 18.321], ["Ru", 1.352, 9.246, 20.211]]}}, "notes_on_the_results": {"doubts": ["In the transmission's longer slab r²SCAN leaves a force of 0.15 eV/Å on a relaxed atom."]}, "run_times": ["r²SCAN relaxation between two leads, in our DFT code (108 atoms): 16 s on one H200.", "r²SCAN transmission in our DFT code (160 atoms): 288 s on one H200.", "PBEsol transmission in our DFT code (160 atoms): 209 s on one H200.", "LAK transmission in our DFT code (160 atoms): 371 s on one H200."]}